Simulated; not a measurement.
{"formula": "HgS", "space_group": "P3_221", "property": "point defect", "of": {"defect": "S vacancy"}, "method": {"name": "DD-RSH-CAM supercell at one k-point, with the atoms relaxed from where r²SCAN+rVV10 left them after a search in PBEsol, and corrected for its size, with r²SCAN+rVV10's changes of energy in a larger supercell of 144 atoms", "program": "VASP 6.6.1, with our DFT code for the band gap and the permittivities, and pydefect 0.10.1 for the correction", "known_error": "Seven anion vacancies' levels were 0.2 eV from measured ones on average; those tests had no larger supercell and no relaxation in the hybrid."}, "notes": ["Charges from +2 to 0 were calculated, in a supercell of 54 atoms whose images lie 12.0 Å apart. There, at one mean-value k-point, away from Γ, VASP relaxed seven defect structures with PBEsol, and then, with r²SCAN+rVV10, the best at each charge that the defect held. A relaxation stops, often at its first step in the second functional, once it is predicted to gain under 4 meV more in the first or 8 meV in the second, and that gain is counted. One that runs out of steps may have up to 50 meV left. The size correction (after Kumagai and Oba) uses a static permittivity of 15 to 21 by axis.", "The remaining notes are on the crystal's structure and ground state.", "The gap in r²SCAN+rVV10 is typically 20 to 30% too narrow, by our tests."], "caution": "Some of these results are doubtful; see the notes after them.", "values": {"host_band_gap_eV": 2.36, "stable_charges": [2, 0], "further_charges_may_be_stable": true, "transition_levels": [{"charges": "+2/0", "above_valence_band_eV": 1.0, "below_conduction_band_eV": 1.36}]}, "structure": {"cell": {"a": 4.161, "c": 9.534}, "sites": [["Hg", "3a", 0.2768, 0, "2/3"], ["S", "3b", 0.5076, 0, "1/6"]], "relaxed_in": "r²SCAN+rVV10", "starting_structure": "a measured one from the Crystallography Open Database"}, "ground_state": {"method": "r²SCAN+rVV10", "program": "our DFT code", "energy_above_hull_meV_per_atom": 0, "magnetic_order": "none"}, "notes_on_the_results": {"notes": ["VASP then relaxed the perfect cell and three of the defect's structures in DD-RSH-CAM, on the same lattice but without dispersion forces. The perfect cell's atoms moved by up to 0.01 Å, which gained 0.01 eV, and the defect's structures were given the same moves beforehand. The valence-band top is the perfect cell's highest level, moved by r²SCAN's step from its k-point to the true top. The gap of 2.36 eV is DD-RSH-CAM's by our DFT code on r²SCAN's structure, less the 0.02 eV by which relaxing narrowed it at the cell's k-point. These values leave out spin–orbit coupling, which narrows the ground state's gap by 0.02 eV. DD-RSH-CAM's share of exact exchange falls from 100% at short range to 13% at long range, which is the inverse of the crystal's electronic permittivity, and is half way between at 0.4 Å.", "With r²SCAN+rVV10, VASP also relaxed the states that are stable or nearly so in a larger supercell, of 144 atoms whose images lie 15.7 Å apart, and corrected them likewise. That changed their energies by +0.22 eV at +2 and +0.09 eV at 0. DD-RSH-CAM wasn't run in that cell, and its energies at those charges are given the same changes.", "Not every state passed its checks in the larger supercell: at a charge of +1, a carrier that was held in the first cell didn't stay localised there. So that cell gives no settled energy at a charge of +1. Any figure for that charge is only rough, and takes its change from the nearest states that passed, as +0.16 eV at +1.", "As the Fermi level rises through the gap, the defect's charge goes from +2 to 0. (+2/0) lies 1.00 eV above the valence-band top and 1.36 eV below the conduction-band bottom. It takes more than one electron at once, but the energy at a charge of +1 isn't settled, so a negative U isn't shown. No negative state was found to be stable in the gap.", "Counting from the valence-band top, the study from r²SCAN+rVV10's energies, in HSE06's gap of 2.2 eV, has (+2/0) at 0.63 eV. That puts (+2/0) 1.58 eV below HSE06's conduction-band bottom.", "At a charge of +2, its 2 nearest Hg (at first 2.39 Å away) move about 0.65 Å outwards. At a charge of 0, its 2 nearest Hg (at first 2.39 Å away) move about 0.45 Å inwards.", "The defect's own relaxation in DD-RSH-CAM gained 0.03 eV at +2, 0.06 eV at +1 and 0.06 eV at 0.", "No run was made at a negative charge, since the search stops where PBEsol shows no level of the defect's own for more electrons, so such a state isn't ruled out."]}, "run_times": {"this_property": ["Our DFT code, r²SCAN DFPT permittivity and Born charges with their ground state (6 atoms, 144 k-points, further k-points of its own for the field's response): 35 s on 4 vCPUs (Intel Xeon).", "Our DFT code, RPA@r²SCAN dielectric matrix at one q-point with its ground state (6 atoms, 4 k-points, 1,283 empty bands, 150 eV screening cutoff): 8 s on 16 vCPUs (AMD EPYC).", "Our DFT code, DD-RSH-CAM single point (6 atoms, 72 k-points): 22 s on 16 vCPUs (AMD EPYC).", "Our DFT code, DD-RSH-CAM's screened stand-in single point with band energies (6 atoms, 72 k-points, bands at 2 k-points): 36 s on 16 vCPUs (Intel Xeon).", "Our DFT code, r²SCAN single point, 2 runs (6 atoms): 6 s (72 k-points) and 11 s (300 k-points) on 4 vCPUs (AMD EPYC).", "Our DFT code, r²SCAN single point with band energies, 4 runs (6 atoms): from 6 s (72 k-points, bands at 12 k-points) to 11 s (72 k-points, bands at 69 k-points) on 4 vCPUs (AMD EPYC), summing to 30 s.", "Our DFT code, HSE06 single point with band energies (6 atoms, 72 k-points, bands at 2 k-points): 20 s on 16 vCPUs (AMD EPYC).", "Our DFT code, r²SCAN DFPT Γ-point phonons, permittivity and Born charges with their ground state (6 atoms, 144 k-points, further k-points of its own for the field's response): 19 s on 16 vCPUs (AMD EPYC).", "pydefect, finite-size charge corrections, 10 runs: 2 to 3 s each on 4 vCPUs (AMD EPYC), summing to 27 s.", "Its runs, timed or not, include those on the perfect crystal, and the semilocal search for the defect's structures."]}}